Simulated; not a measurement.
{"material": "amorphous Be₀.₆La₀.₄O₁.₀₃N₀.₁₁ on GaN", "family": "amorphous insulators on GaN and silicon carbide", "design": {"channel": "GaN", "host": "Be", "guest": "La", "share": 0.4, "nitrogen": 0.1}, "what": "one cell of amorphous Be₀.₆La₀.₄O₁.₀₃N₀.₁₁", "formula": "Be33La22N6O57", "method": "Quenched from the melt with the learned potential PET-MAD, which also gave the vibrations, and relaxed with its cell in r²SCAN (our DFT code). The gap with vibrations is from one snapshot, so its difference from the gap at rest is noisy. A gap is at Γ. It passes over one filled level for every 20 anions, and up to as many empty ones that are spread over fewer than ten atoms. The optical permittivity is from r²SCAN in VASP.", "check_against_measurements": {"summary": "Barriers for holes were compared with 18 photoemission values from three groups, mostly of simple oxides on GaN. A change of insulator within one group's values was 0.63 eV off, against 1.03 eV for predicting no change, but among the metal oxides alone it was hardly better than predicting no change. Barriers for electrons failed the same check (1.6 eV off, no better than no change), and oxynitrides, the interface's own dipole and the other properties are unchecked.", "properties": {"barrier for holes": {"bar": "missed, with an error in a change of 0.63 eV, where 0.5 was allowed and predicting no change gives 1.03", "least_change_taken_as_resolved": "0.65 eV"}}, "failed": {"barrier for electrons": "an error in a change of 1.63 eV, against a bar of 0.50 and 1.60 for predicting no change"}}, "known_limit": "Against 12 measured cases on GaN and SiC, ten of this method's conduction edges were within about 0.8 eV, as often high as low. MgO's was about 3 eV too low, and that of an oxide of Al and Ti 1.5 eV too high. So a change in the barrier for electrons between insulators was no better than predicting none.", "caveats": ["By our own rule, a cell is partly crystallised if its cations' strongest Bragg peak is over half a perfect crystal's. Glassy ones have 0.15 to 0.4 of it, and some lie between.", "The hybrid's gaps of these glasses can miss those of real films by about 2 eV either way. Silica's is 9.9 eV against a measured 8.9 (Afanas'ev and Stesmans, 2000), and MgO's barriers on GaN are 2.3 eV for holes and 0.1 for electrons, against a measured 1.2 and 2.8 (Supardan and colleagues, 2019)."], "quench_ps": 14.7, "partly_crystallised": false, "density_g_cm3": 4.977, "optical_permittivity_zz": 3.89, "gap_ev": {"r2scan": 3.5, "hse06": 4.423, "dielectric_dependent_pbe0": 5.218, "dielectric_dependent_pbe0_with_vibrations": 4.995}, "cations": {"Be": {"anions_around": 3.485, "median_bond_angstrom": 1.61}, "La": {"anions_around": 7.227, "median_bond_angstrom": 2.524}}, "largest_force_left_ev_angstrom": 0.036, "structure_from_learned_potential": {"lattice_angstrom": [[11.308, 0.0, 0.0], [0.0, 11.308, 0.0], [0.0, 0.0, 11.308]], "sites_fractional": [["O", 0.4144, 0.8577, 0.422], ["La", 0.7078, 0.3708, 0.9058], ["O", 0.7462, 0.349, 0.3626], ["O", 0.2571, 0.4303, 0.677], ["O", 0.1543, 0.26, 0.2835], ["N", 0.4843, 0.2195, 0.0194], ["Be", 0.6427, 0.6814, 0.4279], ["Be", 0.4687, 0.09, 0.9601], ["La", 0.6854, 0.9588, 0.2137], ["O", 0.301, 0.1093, 0.3819], ["O", 0.4031, 0.5369, 0.4572], ["Be", 0.0059, 0.4568, 0.9348], ["Be", 0.6762, 0.7806, 0.6531], ["O", 0.2197, 0.9856, 0.8664], ["Be", 0.9983, 0.5648, 0.7363], ["Be", 0.3886, 0.4069, 0.3972], ["Be", 0.7382, 0.5636, 0.5699], ["Be", 0.9126, 0.8548, 0.2399], ["Be", 0.2494, 0.9738, 0.0095], ["O", 0.7524, 0.6064, 0.4385], ["O", 0.3082, 0.7647, 0.8585], ["O", 0.5839, 0.2952, 0.767], ["Be", 0.3013, 0.8946, 0.807], ["O", 0.6915, 0.4354, 0.5737], ["Be", 0.8709, 0.0749, 0.3961], ["O", 0.2624, 0.6072, 0.0397], ["La", 0.4188, 0.7314, 0.6384], ["Be", 0.7796, 0.6727, 0.8024], ["Be", 0.9115, 0.3231, 0.0974], ["O", 0.0858, 0.3588, 0.8775], ["O", 0.5925, 0.7867, 0.7668], ["O", 0.7977, 0.0978, 0.5223], ["La", 0.8693, 0.3117, 0.5545], ["O", 0.9077, 0.1986, 0.0167], ["Be", 0.9168, 0.1644, 0.8813], ["Be", 0.1014, 0.6782, 0.2976], ["O", 0.0454, 0.6616, 0.6568], ["O", 0.4119, 0.7611, 0.0901], ["O", 0.3987, 0.9905, 0.0323], ["La", 0.8981, 0.7822, 0.5151], ["La", 0.4701, 0.4175, 0.641], ["Be", 0.2495, 0.2962, 0.6264], ["N", 0.7165, 0.2862, 0.1219], ["O", 0.9819, 0.4429, 0.6761], ["O", 0.5451, 0.1236, 0.2306], ["N", 0.9397, 0.4522, 0.057], ["O", 0.0228, 0.5797, 0.8709], ["O", 0.9171, 0.9358, 0.3552], ["La", 0.0183, 0.0823, 0.1853], ["Be", 0.7922, 0.2563, 0.2565], ["La", 0.3429, 0.177, 0.172], ["O", 0.7002, 0.5773, 0.1696], ["O", 0.3705, 0.2286, 0.696], ["O", 0.9902, 0.1585, 0.4209], ["O", 0.6352, 0.9563, 0.4197], ["La", 0.3661, 0.6935, 0.2901], ["N", 0.067, 0.8938, 0.6078], ["La", 0.1786, 0.4604, 0.1479], ["La", 0.5398, 0.6587, 0.9361], ["Be", 0.2895, 0.7445, 0.0148], ["La", 0.5788, 0.4118, 0.2043], ["O", 0.2018, 0.5742, 0.313], ["La", 0.9799, 0.0691, 0.6411], ["O", 0.588, 0.7342, 0.3143], ["La", 0.8727, 0.6593, 0.0393], ["Be", 0.4755, 0.0038, 0.7077], ["O", 0.5983, 0.7529, 0.5326], ["O", 0.7677, 0.6578, 0.6627], ["O", 0.933, 0.2946, 0.2312], ["O", 0.1891, 0.0965, 0.061], ["O", 0.7271, 0.5715, 0.8824], ["O", 0.6937, 0.0779, 0.0349], ["O", 0.0014, 0.3964, 0.423], ["La", 0.2188, 0.9227, 0.4546], ["O", 0.1961, 0.8441, 0.0504], ["Be", 0.1229, 0.7646, 0.6215], ["Be", 0.4719, 0.8765, 0.0538], ["Be", 0.7808, 0.1737, 0.0656], ["Be", 0.5999, 0.1777, 0.1015], ["N", 0.8435, 0.7801, 0.8716], ["O", 0.524, 0.3384, 0.4331], ["Be", 0.6924, 0.6934, 0.2344], ["La", 0.5026, 0.1218, 0.4405], ["O", 0.0471, 0.6628, 0.1679], ["Be", 0.102, 0.8079, 0.1519], ["O", 0.4929, 0.0722, 0.8277], ["Be", 0.5521, 0.8469, 0.4301], ["O", 0.304, 0.3666, 0.9779], ["O", 0.3736, 0.3858, 0.2555], ["O", 0.8044, 0.7679, 0.2338], ["Be", 0.4938, 0.1956, 0.76], ["La", 0.7155, 0.9383, 0.8593], ["O", 0.3669, 0.925, 0.6888], ["Be", 0.696, 0.9991, 0.5558], ["O", 0.8058, 0.1167, 0.2737], ["N", 0.9765, 0.8903, 0.1172], ["La", 0.1519, 0.5209, 0.5111], ["O", 0.5697, 0.0474, 0.6192], ["O", 0.1707, 0.8082, 0.2881], ["La", 0.2278, 0.2031, 0.8642], ["O", 0.8984, 0.2517, 0.7767], ["Be", 0.0243, 0.2783, 0.3442], ["La", 0.2412, 0.5418, 0.8482], ["La", 0.0354, 0.8635, 0.8978], ["O", 0.7568, 0.8968, 0.6327], ["Be", 0.4401, 0.3505, 0.9874], ["O", 0.0059, 0.6527, 0.3991], ["Be", 0.0247, 0.3305, 0.7541], ["Be", 0.6506, 0.3805, 0.4528], ["O", 0.9291, 0.0345, 0.8456], ["O", 0.2338, 0.7292, 0.5511], ["O", 0.1213, 0.236, 0.677], ["La", 0.8903, 0.5172, 0.2894], ["O", 0.6044, 0.8558, 0.03], ["O", 0.5321, 0.4528, 0.0005], ["O", 0.4426, 0.5705, 0.7711], ["O", 0.2806, 0.3212, 0.4823], ["Be", 0.234, 0.2305, 0.3915]]}, "structure_after_r2scan": {"lattice_angstrom": [[11.585, -0.108, 0.076], [-0.108, 11.301, -0.123], [0.076, -0.123, 11.086]], "sites_fractional": [["O", 0.4047, 0.8502, 0.4131], ["La", 0.7152, 0.3704, 0.9165], ["O", 0.7413, 0.3457, 0.3727], ["O", 0.2611, 0.4334, 0.678], ["O", 0.1451, 0.2674, 0.2794], ["N", 0.4969, 0.2233, 0.0225], ["Be", 0.6357, 0.6923, 0.4218], ["Be", 0.486, 0.0896, 0.9644], ["La", 0.6734, 0.9595, 0.2252], ["O", 0.2838, 0.1113, 0.3808], ["O", 0.4083, 0.5463, 0.4552], ["Be", 0.0016, 0.4465, 0.9273], ["Be", 0.6673, 0.7998, 0.647], ["O", 0.2323, 0.9849, 0.861], ["Be", 0.0054, 0.568, 0.751], ["Be", 0.3771, 0.4173, 0.3994], ["Be", 0.7206, 0.5758, 0.5685], ["Be", 0.9089, 0.8606, 0.2377], ["Be", 0.2588, 0.9789, 0.0052], ["O", 0.7395, 0.6153, 0.4354], ["O", 0.297, 0.7573, 0.8532], ["O", 0.6113, 0.2727, 0.7513], ["Be", 0.3064, 0.8878, 0.8012], ["O", 0.6849, 0.4453, 0.5791], ["Be", 0.8677, 0.08, 0.3887], ["O", 0.2618, 0.6102, 0.0577], ["La", 0.4103, 0.7149, 0.6292], ["Be", 0.7807, 0.6754, 0.7974], ["Be", 0.884, 0.3207, 0.0928], ["O", 0.0921, 0.3526, 0.8832], ["O", 0.5818, 0.8297, 0.7577], ["O", 0.794, 0.109, 0.5141], ["La", 0.8532, 0.3169, 0.5701], ["O", 0.9018, 0.1855, 0.0238], ["Be", 0.924, 0.1612, 0.8851], ["Be", 0.0944, 0.6614, 0.2946], ["O", 0.0391, 0.6703, 0.672], ["O", 0.4141, 0.7636, 0.0811], ["O", 0.4061, 0.9945, 0.033], ["La", 0.8953, 0.7846, 0.5239], ["La", 0.4756, 0.3988, 0.6588], ["Be", 0.2495, 0.302, 0.6135], ["N", 0.7213, 0.2882, 0.1299], ["O", 0.9858, 0.4451, 0.69], ["O", 0.5423, 0.1343, 0.243], ["N", 0.8952, 0.4355, 0.0153], ["O", 0.0372, 0.578, 0.8861], ["O", 0.8991, 0.939, 0.3582], ["La", 0.0237, 0.0937, 0.1787], ["Be", 0.7898, 0.2644, 0.2622], ["La", 0.3511, 0.1799, 0.17], ["O", 0.6946, 0.58, 0.162], ["O", 0.3575, 0.2247, 0.6627], ["O", 0.9849, 0.1608, 0.4083], ["O", 0.6135, 0.9675, 0.4268], ["La", 0.3611, 0.6779, 0.2778], ["N", 0.0686, 0.8971, 0.607], ["La", 0.172, 0.4481, 0.1502], ["La", 0.5484, 0.6564, 0.9395], ["Be", 0.2915, 0.7461, 0.0144], ["La", 0.5784, 0.4135, 0.2118], ["O", 0.1964, 0.5647, 0.3193], ["La", 0.9808, 0.0735, 0.6298], ["O", 0.5888, 0.7447, 0.3055], ["La", 0.8757, 0.6481, 0.0343], ["Be", 0.5091, 0.9551, 0.7286], ["O", 0.5883, 0.7626, 0.5291], ["O", 0.7484, 0.6749, 0.661], ["O", 0.93, 0.3129, 0.2284], ["O", 0.1984, 0.0986, 0.0604], ["O", 0.7261, 0.5752, 0.8747], ["O", 0.6885, 0.0767, 0.0476], ["O", 0.9887, 0.3974, 0.4344], ["La", 0.2169, 0.9133, 0.448], ["O", 0.2078, 0.8523, 0.0494], ["Be", 0.1185, 0.7665, 0.6238], ["Be", 0.4758, 0.8792, 0.0504], ["Be", 0.784, 0.1589, 0.0974], ["Be", 0.6046, 0.1816, 0.1101], ["N", 0.8502, 0.7802, 0.8681], ["O", 0.5201, 0.3359, 0.4453], ["Be", 0.6917, 0.6999, 0.2238], ["La", 0.4782, 0.1251, 0.4611], ["O", 0.0287, 0.6022, 0.1798], ["Be", 0.12, 0.836, 0.154], ["O", 0.5282, 0.0541, 0.8386], ["Be", 0.5386, 0.8506, 0.4286], ["O", 0.3156, 0.3589, 0.9678], ["O", 0.375, 0.3963, 0.2534], ["O", 0.8031, 0.7742, 0.2193], ["Be", 0.5712, 0.1451, 0.743], ["La", 0.7307, 0.9419, 0.8726], ["O", 0.3825, 0.9152, 0.6891], ["Be", 0.6949, 0.0115, 0.552], ["O", 0.8109, 0.1211, 0.2531], ["N", 0.9946, 0.8888, 0.1248], ["La", 0.1396, 0.5191, 0.5191], ["O", 0.5817, 0.0574, 0.6329], ["O", 0.1661, 0.7903, 0.2783], ["La", 0.2409, 0.1977, 0.8437], ["O", 0.9072, 0.2442, 0.7757], ["Be", 0.0144, 0.2865, 0.3451], ["La", 0.2481, 0.5365, 0.8585], ["La", 0.0453, 0.8586, 0.8882], ["O", 0.7568, 0.9088, 0.6243], ["Be", 0.4473, 0.3494, 0.9885], ["O", 0.0021, 0.655, 0.4065], ["Be", 0.0326, 0.326, 0.7542], ["Be", 0.6448, 0.3788, 0.4611], ["O", 0.9465, 0.0322, 0.8444], ["O", 0.2254, 0.7257, 0.5534], ["O", 0.1205, 0.2409, 0.6666], ["La", 0.8806, 0.5177, 0.2983], ["O", 0.6067, 0.8552, 0.0339], ["O", 0.5322, 0.457, 0.0046], ["O", 0.4511, 0.5704, 0.7745], ["O", 0.2715, 0.3347, 0.4693], ["Be", 0.2224, 0.2349, 0.3865]]}, "run_times": ["r²SCAN and HSE06 on the channel's crystal in our DFT code (4 atoms): 11 s on 16 vCPUs (Intel Xeon).", "melt, quench and vibrations of the glass with PET-MAD, 6 runs (118 atoms): 1,017 to 1,913 s each on 4 vCPUs (AMD EPYC, Intel Xeon).", "r²SCAN relaxation of the glass in our DFT code, 6 runs (118 atoms): 192 to 790 s each on 16 vCPUs (AMD EPYC, Intel Xeon).", "levels of the glass in our DFT code, once with HSE06 and twice with dielectric-dependent PBE0, 6 runs (118 atoms): 216 to 395 s each on 16 vCPUs (AMD EPYC, Intel Xeon).", "melt and quench of the insulator on the channel with PET-MAD, 10 runs (301 atoms): 750 to 2,170 s each on 16 vCPUs (AMD EPYC, Intel Xeon).", "r²SCAN relaxation of the stack in our DFT code, 10 runs (391 atoms): 477 to 1,384 s each on 16 vCPUs (AMD EPYC, Intel Xeon)."]}